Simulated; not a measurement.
{"formula": "YCu2", "space_group": "Imma", "property": "the elastic constants, and the bulk, shear and Young's moduli", "method": {"name": "small strains, starting from the crystal as relaxed in vdW-DF3-opt2", "program": "VASP 6.6.1", "run_in": "vdW-DF3-opt2", "as_run": ["VASP strained the relaxed crystal, in vdW-DF3-opt2."], "in_general": "The cell is strained slightly along each independent direction, its atoms are relaxed, and the elastic constants are read from the stresses, in the ground state's own method and magnetic order. The moduli are Hill's means for a dense polycrystal at 0 K. They say how a perfect crystal gives at first, and nothing of when it yields or breaks. Our DFT code, VASP or ABINIT gives the forces and stresses, and our own scripts fit the constants to them. Outside our DFT code they also relax the atoms, and they correct VASP's stress for its cutoff."}, "notes": ["VASP strained the relaxed crystal, in vdW-DF3-opt2."], "values": {"bulk_modulus_in_GPa": 90, "shear_modulus_in_GPa": 23, "Young's_modulus_in_GPa": 64}, "structure": {"cell": {"a": 4.256, "b": 6.778, "c": 7.305}, "sites": [["Y", "4e", 0, 0.25, 0.0435], ["Cu", "8h", 0, 0.0504, 0.6646]], "relaxed_in": "vdW-DF3-opt2", "starting_structure": "a measured one from the Crystallography Open Database"}, "notes_on_the_results": {"notes": ["Elastic constants in GPa (atoms relaxed under strains of about 2%, x along a and y in the plane of a and b): C₁₁ = 136, C₁₂ = 63.5, C₁₃ = 94.0, C₂₂ = 116, C₂₃ = 60.9, C₃₃ = 130, C₄₄ = 17.7, C₅₅ = 29.4, C₆₆ = 18.2.", "A polycrystal, by Hill's mean: bulk modulus 89.7 GPa, shear modulus 23.1 GPa, Young's modulus 63.7 GPa, Poisson's ratio 0.38."]}, "run_times": {"this_calculation": ["The learned potential PET-OMat, finite-difference Hessian to precondition DFT's relaxation, 6 runs (6 atoms): 7 s each on 4 vCPUs (Intel Xeon), summing to 42 s.", "VASP, vdW-DF3-opt2 relaxation in a fixed cell for the elastic constants, 6 runs (6 atoms, 16×16×16 k-mesh): from 66 min (4 steps) to 2.2 h (6 steps) on 16 vCPUs, summing to 10 h.", "Together these used 162 vCPU-hours."]}}